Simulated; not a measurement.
{"formula": "RbV3O8", "space_group": "P2_1/m", "property": "band gap", "method": {"name": "HSE06, without phonons or spin–orbit coupling, but for the values that name the coupling", "program": "dft", "known_error": "In our tests on 25 oxides of early transition metals to which it gave 2 to 4 eV, HSE06 missed the measured gap, mostly an edge of absorption, by 0.4 eV on average, and was usually too wide."}, "notes": ["Coordinates of k are in the reciprocal axes of the conventional cell."], "caution": "The crystal's structure or ground state is in some doubt; see the notes after the results.", "structure": {"cell": {"a": 5.01, "b": 8.426, "c": 7.934, "beta": 97.01}, "sites": [["Rb", "2e", 0.0571, 0.25, 0.4391], ["V", "2e", 0.0768, 0.25, 0.9296], ["V", "4f", 0.4386, 0.5548, 0.1814], ["O", "2e", 0.4189, 0.25, 0.749], ["O", "2e", 0.8871, 0.25, 0.0759], ["O", "4f", 0.1138, 0.6006, 0.2237], ["O", "4f", 0.3186, 0.088, 0.9949], ["O", "4f", 0.435, 0.5627, 0.6729]], "relaxed_in": "r²SCAN", "starting_structure": "a calculated one from the Materials Project"}, "values": {"band_gap_eV": 3.46, "gap_type": "indirect", "valence_top_at": "Γ", "conduction_bottom_at": "zone-boundary point k = (0.5, 0, −0.5)", "least_direct_gap_eV": 3.61, "least_direct_gap_at": "zone-boundary point k = (0.5, 0, −0.5)", "band_gap_with_spin_orbit_eV": 3.46}, "ground_state": {"method": "r²SCAN", "program": "dft", "energy_above_hull_meV_per_atom": 0, "band_gap_eV": 2.31, "magnetic_order": "none"}, "notes_on_the_results": {"notes": ["Spin–orbit coupling doesn't change the gap in r²SCAN on this structure, and so is taken not to change HSE06's.", "The remaining notes are on the crystal's structure and ground state.", "Learned potentials relaxed some other structures of this formula and put them higher, and DFT didn't calculate them, so one may still be lower."]}, "run_times": {"this_property": ["HSE06 single point with band energies (24 atoms, 36 k-points, bands at 7 k-points): 40 s on 16 vCPUs (AMD EPYC).", "r²SCAN+SOC single point with band energies (24 atoms, 36 k-points, with a search for the band edges over many further k-points): 29 s on 16 vCPUs (AMD EPYC).", "Together these used 18 vCPU-minutes.", "Of these, the runs added for a study of the band edges with spin–orbit coupling (methods run: r²SCAN+SOC) used 7.7 vCPU-minutes.", "A calculation may also rest on runs that weren't added for it."]}}